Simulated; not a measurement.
{"material": "amorphous SiO₂/largely crystalline HfO₂ with an oxide layer of 75% Al and 25% Nb", "family": "dipole layers between amorphous silica and largely crystalline hafnia", "design": {"dopant": "Nb", "codopant": "Al", "share": 75}, "added_cations_1e14_per_cm2": {"Al": 5.44, "Nb": 1.81}, "method": "Learned potentials made this structure. NEP89 quenched the two films, and PET-MAD relaxed them, and then, with every mass set to 25 u, melted the middle of the stack at 5000 K, held it at 3200 K for 4.5 ps, cooled it to 1400 K in 9 ps and then to 100 K, and relaxed it. r²SCAN at 500 eV (PAW, Γ point, dipole correction) then relaxed it for up to 12 steps, towards 0.12 eV/Å. Atoms tagged 0 stayed where the potentials put them, and those tagged 2 moved as one body. The undoped stacks' and crystalline oxides' values were calculated beforehand in the DFT code, with the same PAW files. A threshold shift is the vacuum step of a blank, which is the same stack with a layer of HfO₂, less this stack's.", "check_against_measurements": "This method missed its check: for six elements, differences between mean shifts were 0.32 V off, where 0.25 was allowed and predicting no change gives 0.44. That supports a large change's direction, and not its size. The other quantities are unchecked. Measured with Al alone, in other stacks: +40 mV for each 10¹⁴/cm² (Suarez-Segovia et al., IEEE Electron Device Letters), and +0.12 V for 0.56 nm of its oxide (Zheng et al., IEEE Transactions on Electron Devices, 2022). No measured shift was compared for Nb.", "limits": "There is no silicon channel, gate metal or fixed charge, and the layer was put at the interface by hand. The potentials have no explicit long-range electrostatics. PET-MAD's energies favour large dipoles more than r²SCAN's do, so it probably exaggerates differences between layers. The slab's free faces can set its gap. The melt's height is fixed by an assumed volume for each oxide, which the added thickness mostly repeats.", "note": "This is one small glass. Its step scatters from glass to glass by 0.6 to 1.2 V, depending on the layer, so only the mean of many is a prediction. A state's shares are as the DFT code divides it among the atoms, and another division would give other shares.", "zero_of_the_shifts": "The blank only adds HfO₂ to HfO₂, which should shift nothing, yet its vacuum step lies 0.26 ± 0.05 V from that of the stack with no layer, for an unknown cause. So the zero of these shifts is unsure by about that much, and those from the blank were mostly more negative than the measured ones.", "threshold_shift_of_all_cells_V": {"mean": 0.291, "standard_error": 0.074, "cells": 128, "mean_from_the_stack_with_no_layer": 0.556}, "r2SCAN": {"vacuum_step_hafnia_less_silica_eV": -1.784, "slab_gap_eV": 3.372, "highest_filled_state_shares": {"O": 0.94, "Si": 0.01, "Hf": 0.0, "Al": 0.04, "Nb": 0.0}, "lowest_empty_state_shares": {"O": 0.33, "Si": 0.01, "Hf": 0.04, "Al": 0.01, "Nb": 0.61}, "threshold_shift_V": -0.04, "largest_force_left_eV_per_angstrom": 0.066, "dopants": {"Al": {"effective_coordination_number": 3.95, "oxygen_bond_angstrom": 1.781, "share_of_its_oxygens_on_Si": 0.38, "share_of_its_oxygens_on_Hf": 0.43}, "Nb": {"effective_coordination_number": 4.36, "oxygen_bond_angstrom": 1.888, "share_of_its_oxygens_on_Si": 0.22, "share_of_its_oxygens_on_Hf": 0.44}}, "Si_O_Si_bridges": 43, "oxygens_on_one_Si": 10, "O_O_bonds": 0}, "structure_from_the_learned_potentials": {"cell_angstrom": [10.5, 10.5, 29.0], "elements": "O Si O O O O O O Si Si O O O Si O O O Si O O Si O O O Si Si O Si Si Si Si O O O O O O Si Si O Si O Si O O O O O Si Si O O O Si O O O Si O O Si O Si O O Si Si O O O O O Hf O O O Hf O O O O O O O O O Hf O Hf O O O O O O O Hf O O O O O Hf O Hf O O O Hf O Hf Hf Hf O O O Hf O Hf Hf O O O Hf Hf O Hf O Hf O O Hf O O O Hf O Hf Hf Hf O Hf O O O O Al Al O O O O Al O O Al O O O O Al Nb O Al O Nb", "tags": "1100001100011111010100011011000110001000100101011100010010010101011010002121112222112222121221221112211112122222121211112112212221221111121221111111111111111111111111", "positions_angstrom": [[1.386, 0.689, 10.853], [0.689, 1.377, 9.509], [7.84, 9.416, 5.868], [8.157, 5.403, 7.657], [1.144, 0.239, 6.115], [3.814, 4.537, 5.855], [6.79, 8.722, 10.551], [6.632, 0.816, 9.958], [5.002, 1.686, 6.39], [2.759, 5.348, 6.818], [5.724, 2.92, 5.644], [5.27, 9.039, 12.679], [4.414, 9.717, 10.125], [6.537, 8.265, 12.108], [4.507, 4.533, 12.272], [6.199, 6.673, 12.272], [7.448, 3.324, 9.166], [2.2, 0.991, 12.244], [1.737, 1.59, 8.237], [1.501, 5.358, 10.824], [8.158, 5.497, 6.03], [0.932, 2.723, 5.917], [3.029, 6.828, 6.236], [9.442, 4.934, 9.982], [0.192, 4.309, 10.865], [9.995, 9.21, 8.92], [9.717, 8.666, 10.396], [10.358, 8.252, 11.814], [6.322, 9.556, 6.434], [4.019, 7.942, 6.852], [8.679, 4.283, 8.708], [5.443, 5.618, 10.107], [10.346, 4.167, 12.415], [1.177, 5.092, 6.717], [6.14, 9.698, 8.052], [0.122, 8.522, 5.872], [1.574, 7.604, 17.939], [4.744, 5.787, 8.714], [5.435, 4.437, 6.099], [9.903, 0.354, 8.97], [4.976, 5.919, 11.608], [5.652, 0.36, 5.774], [0.051, 3.935, 6.494], [2.414, 9.936, 16.238], [9.838, 3.474, 7.889], [5.172, 2.922, 10.323], [8.956, 8.503, 7.908], [1.457, 8.047, 11.423], [2.058, 6.565, 11.758], [6.225, 2.248, 9.298], [4.578, 7.365, 8.288], [5.369, 8.294, 6.02], [9.338, 4.465, 5.541], [8.808, 9.337, 13.929], [8.583, 6.984, 5.63], [2.973, 9.179, 6.761], [0.428, 2.852, 10.162], [1.333, 9.26, 6.718], [5.412, 1.902, 7.935], [3.346, 2.153, 12.009], [9.041, 8.372, 6.286], [7.784, 8.476, 13.056], [1.845, 1.586, 6.617], [10.129, 9.414, 12.966], [5.596, 4.886, 7.661], [4.716, 2.964, 11.852], [5.962, 9.836, 9.661], [3.397, 1.702, 6.207], [9.824, 6.848, 12.337], [3.217, 5.222, 8.4], [0.969, 8.95, 8.275], [6.674, 5.241, 5.4], [6.359, 7.674, 23.173], [9.047, 8.597, 15.338], [10.316, 5.935, 23.547], [2.691, 5.863, 16.154], [7.816, 9.535, 18.277], [6.485, 2.396, 19.713], [2.257, 9.432, 23.594], [5.062, 9.423, 23.543], [2.576, 4.176, 21.77], [10.356, 4.187, 21.584], [4.115, 7.69, 17.967], [6.953, 7.739, 18.037], [2.258, 5.926, 23.588], [7.832, 0.677, 21.782], [6.358, 0.674, 23.17], [7.504, 9.428, 23.6], [0.254, 4.036, 19.423], [10.363, 0.678, 21.587], [9.203, 6.006, 19.93], [10.308, 2.439, 23.538], [2.582, 0.676, 21.779], [5.373, 4.449, 15.107], [5.113, 7.668, 21.585], [7.834, 7.681, 21.789], [2.991, 0.819, 15.08], [1.9, 4.05, 18.173], [1.188, 9.554, 19.358], [5.105, 4.173, 21.577], [2.252, 2.43, 23.589], [2.44, 4.02, 14.549], [5.236, 0.711, 19.462], [9.152, 9.301, 19.833], [2.807, 9.263, 18.114], [10.364, 7.692, 21.594], [9.206, 2.382, 19.938], [7.828, 4.182, 21.777], [3.696, 5.925, 22.06], [7.499, 2.428, 23.588], [8.946, 5.931, 22.073], [1.108, 4.18, 23.167], [2.732, 5.967, 18.291], [5.111, 0.67, 21.582], [6.653, 0.681, 17.85], [5.061, 5.919, 23.539], [5.418, 7.698, 19.496], [1.197, 5.88, 19.702], [10.428, 0.597, 19.51], [7.96, 5.842, 18.292], [5.057, 2.426, 23.536], [9.193, 0.672, 17.922], [7.91, 5.873, 16.197], [1.114, 7.681, 23.177], [1.109, 0.68, 23.172], [4.291, 4.56, 17.75], [3.698, 9.427, 22.066], [7.504, 5.924, 23.598], [8.942, 2.432, 22.064], [3.973, 5.929, 19.942], [10.314, 9.439, 23.558], [3.692, 2.427, 22.059], [3.983, 9.353, 19.939], [6.484, 5.915, 19.729], [6.831, 4.119, 17.945], [0.116, 7.591, 19.386], [7.951, 4.841, 13.724], [6.354, 4.175, 23.165], [7.926, 2.423, 18.267], [8.95, 9.431, 22.078], [2.583, 7.679, 21.782], [5.382, 4.204, 19.456], [3.931, 2.618, 19.814], [10.378, 5.924, 14.916], [2.088, 6.384, 13.32], [3.683, 6.996, 11.437], [9.488, 5.411, 13.281], [1.612, 5.586, 14.736], [3.598, 0.707, 18.281], [5.929, 2.347, 12.811], [5.061, 0.845, 14.956], [6.47, 9.53, 19.747], [9.308, 6.962, 15.924], [9.344, 4.084, 18.036], [1.623, 1.348, 13.734], [2.778, 2.388, 18.377], [7.346, 2.759, 15.581], [8.037, 0.287, 14.171], [3.159, 2.357, 16.461], [2.948, 10.117, 12.672], [3.877, 9.071, 11.65], [3.727, 4.182, 15.87], [1.224, 2.05, 19.236], [7.164, 4.605, 15.202], [9.492, 7.303, 17.686], [6.639, 1.546, 14.362]]}, "structure_after_r2SCAN": {"cell_angstrom": [10.5, 10.5, 29.0], "elements": "O Si O O O O O O Si Si O O O Si O O O Si O O Si O O O Si Si O Si Si Si Si O O O O O O Si Si O Si O Si O O O O O Si Si O O O Si O O O Si O O Si O Si O O Si Si O O O O O Hf O O O Hf O O O O O O O O O Hf O Hf O O O O O O O Hf O O O O O Hf O Hf O O O Hf O Hf Hf Hf O O O Hf O Hf Hf O O O Hf Hf O Hf O Hf O O Hf O O O Hf O Hf Hf Hf O Hf O O O O Al Al O O O O Al O O Al O O O O Al Nb O Al O Nb", "tags": "1100001100011111010100011011000110001000100101011100010010010101011010002121112222112222121221221112211112122222121211112112212221221111121221111111111111111111111111", "positions_angstrom": [[1.349, 0.595, 10.79], [0.678, 1.355, 9.482], [7.84, 9.416, 5.868], [8.157, 5.403, 7.657], [1.144, 0.239, 6.115], [3.814, 4.537, 5.855], [6.692, 8.659, 10.506], [6.609, 0.804, 9.968], [5.002, 1.686, 6.39], [2.759, 5.348, 6.818], [5.724, 2.92, 5.644], [5.227, 9.05, 12.648], [4.364, 9.741, 10.117], [6.45, 8.215, 12.061], [4.382, 4.49, 12.215], [6.068, 6.645, 12.317], [7.448, 3.324, 9.166], [2.107, 0.957, 12.179], [1.737, 1.59, 8.237], [1.483, 5.308, 10.804], [8.158, 5.497, 6.03], [0.932, 2.723, 5.917], [3.029, 6.828, 6.236], [9.432, 4.906, 9.995], [0.183, 4.266, 10.856], [9.995, 9.21, 8.92], [9.653, 8.681, 10.39], [10.248, 8.166, 11.794], [6.322, 9.556, 6.434], [4.019, 7.942, 6.852], [8.679, 4.283, 8.708], [5.416, 5.624, 10.118], [10.307, 4.113, 12.399], [1.177, 5.092, 6.717], [6.14, 9.698, 8.052], [0.122, 8.522, 5.872], [1.208, 7.312, 17.742], [4.744, 5.787, 8.714], [5.435, 4.437, 6.099], [9.903, 0.354, 8.97], [4.88, 5.886, 11.601], [5.652, 0.36, 5.774], [0.051, 3.935, 6.494], [2.14, 9.61, 15.984], [9.838, 3.474, 7.889], [5.14, 2.919, 10.289], [8.956, 8.503, 7.908], [1.35, 7.995, 11.41], [1.985, 6.536, 11.741], [6.223, 2.242, 9.295], [4.578, 7.365, 8.288], [5.369, 8.294, 6.02], [9.338, 4.465, 5.541], [8.698, 9.224, 13.896], [8.583, 6.984, 5.63], [2.973, 9.179, 6.761], [0.432, 2.813, 10.166], [1.333, 9.26, 6.718], [5.412, 1.902, 7.935], [3.233, 2.119, 11.915], [9.041, 8.372, 6.286], [7.739, 8.383, 12.943], [1.845, 1.586, 6.617], [10.066, 9.28, 13.004], [5.596, 4.886, 7.661], [4.61, 2.924, 11.792], [5.916, 9.835, 9.648], [3.397, 1.702, 6.207], [9.682, 6.743, 12.234], [3.217, 5.222, 8.4], [0.969, 8.95, 8.275], [6.674, 5.241, 5.4], [5.974, 7.386, 22.955], [8.818, 8.432, 15.291], [9.931, 5.647, 23.328], [2.381, 5.575, 15.999], [7.44, 9.256, 18.07], [6.109, 2.111, 19.48], [1.873, 9.143, 23.375], [4.678, 9.135, 23.324], [2.191, 3.888, 21.551], [9.972, 3.899, 21.365], [3.749, 7.407, 17.754], [6.576, 7.46, 17.826], [1.873, 5.637, 23.369], [7.447, 0.389, 21.564], [5.973, 0.386, 22.951], [7.119, 9.14, 23.381], [-0.122, 3.742, 19.203], [9.978, 0.39, 21.368], [8.829, 5.717, 19.728], [9.923, 2.15, 23.319], [2.197, 0.388, 21.56], [5.133, 4.201, 14.951], [4.728, 7.38, 21.366], [7.45, 7.393, 21.57], [2.787, 0.512, 14.898], [1.537, 3.756, 17.97], [0.804, 9.281, 19.121], [4.72, 3.885, 21.358], [1.867, 2.142, 23.37], [2.223, 3.86, 14.298], [4.858, 0.436, 19.23], [8.77, 9.03, 19.633], [2.433, 8.964, 17.893], [9.98, 7.404, 21.375], [8.83, 2.104, 19.712], [7.444, 3.894, 21.558], [3.311, 5.637, 21.842], [7.114, 2.139, 23.37], [8.562, 5.643, 21.854], [0.723, 3.892, 22.948], [2.364, 5.668, 18.102], [4.726, 0.382, 21.363], [6.268, 0.401, 17.62], [4.676, 5.631, 23.32], [5.044, 7.419, 19.279], [0.819, 5.584, 19.498], [10.041, 0.316, 19.292], [7.595, 5.579, 18.101], [4.672, 2.138, 23.317], [8.81, 0.387, 17.704], [7.622, 5.663, 15.992], [0.729, 7.393, 22.958], [0.724, 0.392, 22.953], [3.944, 4.284, 17.56], [3.313, 9.138, 21.847], [7.119, 5.636, 23.379], [8.557, 2.143, 21.845], [3.606, 5.65, 19.739], [9.929, 9.151, 23.339], [3.308, 2.139, 21.84], [3.598, 9.074, 19.713], [6.116, 5.647, 19.532], [6.48, 3.869, 17.759], [-0.236, 7.313, 19.202], [7.749, 4.63, 13.528], [5.969, 3.887, 22.946], [7.552, 2.151, 18.027], [8.566, 9.143, 21.859], [2.198, 7.391, 21.563], [5.026, 3.926, 19.253], [3.554, 2.333, 19.589], [10.121, 5.762, 14.773], [1.962, 6.348, 13.299], [3.604, 6.988, 11.437], [9.27, 5.293, 13.143], [1.348, 5.39, 14.555], [3.215, 0.429, 18.048], [5.767, 2.244, 12.767], [4.874, 0.624, 14.866], [6.087, 9.259, 19.528], [9.024, 6.757, 15.786], [8.992, 3.815, 17.811], [1.442, 1.271, 13.623], [2.41, 2.112, 18.147], [7.128, 2.559, 15.492], [7.912, 0.161, 14.111], [2.866, 2.11, 16.238], [2.899, 10.105, 12.68], [3.828, 9.064, 11.627], [3.455, 3.924, 15.666], [0.848, 1.748, 18.986], [6.918, 4.386, 14.992], [9.129, 7.05, 17.538], [6.437, 1.34, 14.269]]}, "run_times": ["melt and quench of 2 cells with the learned potential PET-MAD, 64 runs (166 atoms): 2,433 to 7,485 s each on 4 vCPUs (AMD EPYC, Intel Xeon).", "r²SCAN relaxation, 128 runs (166 atoms): 93 to 1,123 s each on 16 vCPUs (AMD EPYC, Intel Xeon).", "HSE06 single point, 4 runs (166 atoms): 483 to 681 s each on 16 vCPUs (AMD EPYC)."]}